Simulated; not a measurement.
{"film": "amorphous InGaZnO₄ of low density (5.24 g/cm³)", "defect": "one added O", "series": "Added O atoms in amorphous InGaZnO₄ of low density (5.24 g/cm³), from site to site", "method": "Plane-wave PAW DFT in our DFT code, at the one k-point (¼, ¼, ¼) and at the film's own fixed lattice. r²SCAN found the structures, with the middle of a smooth cutoff at 330 eV in the searches and then at 540 eV. HSE06, DD-PBE0 and HISS are single points at those structures, at 510 eV. DD-PBE0 has 1/ε∞ = 0.307 of exact exchange, by the film's calculated ε∞, and HISS is a double range-separated hybrid. An even number of electrons was relaxed without spin, and then tested for a lower magnetic state in r²SCAN, but in the hybrids only at a peroxide's saddles with a narrow gap. \"HSE06, relaxed\" is no single point, but has each structure converged again in HSE06. At each charge DFT relaxed starting structures about the site. Where a first round of those gave a form of the wanted sort, with an even number of electrons, a learned potential proposed more. The lowest form of that sort was taken, which needn't be the lowest in the cell. Where hops were searched, it then settled, step by step, into any lower minimum that it reaches with its charge kept, either over less than 0.2 eV or, if that minimum is no hop away, by a way no higher than its lowest hop. The film wasn't annealed about it. At −2 the added O is an oxide ion like the rest, and is taken to be the one that is left over when all O are matched to the perfect film's sites by the least movement. At 0 two O are bonded, as a peroxide. The first starts lay within about 3.5 Å of the chosen O, and were followed wherever they relaxed to. The charge −1, which has one hole within 4.2 Å of the added O, was searched from their forms. A single hole counts as trapped if two atoms have at least 0.45 of its spin in r²SCAN, by Hirshfeld's moments. r²SCAN tends to spread a hole, and to distort the film too little about it. It may find none where a hybrid would, and the hybrids' single points may bind one too weakly. That, or a missed form, would make the correlation energy U too low. So a hole was also relaxed in HSE06 directly, with the metals pushed back from one O near the defect, and the spin set there. It began from r²SCAN's lowest minimum, or from the form with no hole, and r²SCAN's starts may include its result. In \"HSE06, relaxed\", levels and comparisons between sites take the lower of the two forms, unless that hole went over 4.2 Å away. Where it's over 0.1 eV the lower, those comparisons leave out the other methods' values that involve this charge, as a film's means always do. They leave out those values in every method where HSE06's hole didn't stay at the defect, and r²SCAN's lies over 0.2 eV above one that spread or went elsewhere. A formation energy has the Fermi level at the same method's conduction edge, counts O from ½O₂ at rest, and has Kumagai and Oba's correction for a charge's images. A level (q/q′) is the Fermi level at which those charges' lowest forms tie. Unless they say otherwise, levels are counted from the same method's conduction edge in the perfect cell, with its atoms at rest, so a positive one is in the band. The valence edge is that cell's highest filled level, and a level under it means that the holes would rather be in the band. Two charges' forms may lie at different places, and what is calculated from both then includes the energy of that move. The edges are from a 2×2×2 mesh through Γ. Electrons that spread over more than a quarter of the atoms are the band's, and give no value. Atoms' charges and spins, lengths and harmonic wavenumbers are r²SCAN's, the last with all but the defect's own atoms held. A free energy adds the ideal gases, those atoms' modes and an O₂'s spin states, less the chosen O's three modes for each O of the film that those atoms include or replace, and no other change in the film's vibrations or edges. To see whether the glass itself had relaxed, each of r²SCAN's forms was undone and relaxed, which can miss a gain. A form one hop away wasn't, and may include one. It's the end of a hop that was recorded, and others may end lower. In, Ga and Zn count as bonded to O, F or N within 2.65, 2.35 and 2.5 Å, and to Cl within 0.35 more. Two anions are bonded within 2.1 Å, or 2.3 with Cl. A metal's count of O leaves out an added O₂. Its bond to O is broken or made if it passes that length by 0.15 Å on both sides. Coordinates are in Å from the middle of the defect's anions, or from the O that has most of a lone hole, as are a form's distances to the chosen site and to other forms. The film's change leaves out any atom that is added or taken out, with its bonds.", "film's_making": "The film is modelled by 8 cubic, periodic and stoichiometric cells of 168 atoms, with no surface and no hydrogen of their own. A learned potential cooled each from a melt, at 10 K/ps from 1,900 to 700 K, in a swollen box that it then released, which left it less dense, with wider voids. r²SCAN relaxed the cells to zero pressure, though a cube keeps a shear stress of about 1 GPa, and aged them: it put a vacancy (neutral, and +2) or a proton at each O, or a hydride beside each metal atom, relaxed, undid that and relaxed again, and kept any form that was over 0.04 eV lower with no O–O or metal–metal bond. A wider search can still find lower ones. A sputtered or ALD film isn't made so, and its structure may differ.", "known_errors": "At 30 sites of ten such defects in three compositions, r²SCAN's search was repeated with up to twice the starts and other random shakes. Of their 55 forms, 51 kept their energy within 0.05 eV. The other four differed by 0.3 to 0.5 eV (20 to 35% of r²SCAN's mean gap), two each way, so a search can miss a lower form. In cells four times as large, relaxed again in r²SCAN at the lower cutoff and with no new search, 55 formation energies moved by 0.13 eV, and 39 levels by 0.12 (root mean squares; both about 9% of that gap). Those of charged added O, of two holes and of two trapped electrons moved by up to 0.5. At the same structures, 16 r²SCAN levels differed in VASP by 0.04 eV, and 47 formation energies by 0.08 (root mean squares; 3 and 6% of that gap). From each method's conduction edge, 27 two-electron levels of added O, and of N, F or Cl in an O's place, lay on average 0.60 eV higher in r²SCAN than in the RPA with G₀W₀'s edge, and 0.42 higher in HSE06 (20 and 14% of G₀W₀'s gap). DD-PBE0's and HISS's differed from the RPA's by 2 and 4% of it (root mean squares).", "lab_check": "No energy or level of this defect in an amorphous film was compared with a measurement, so those and their trends with composition are unchecked. We found no sound measured energy of a peroxide of In, Ga or Zn. In crystals, the enthalpies of making Li₂O₂, SrO₂ and BaO₂ from their metals' oxides and O₂ were compared with measured ones, at 298 K and with r²SCAN's harmonic modes. HSE06's were too high by 0.29 eV for each added O (a root mean square; 49% of their size), which misses our bar of 0.2 eV, DD-PBE0's by 49%, HISS's by 41% and r²SCAN's by 27%. HSE06's changes between metals were off by 17% of the measured changes, within our bar of 50%. HSE06's gap of amorphous InGaZnO₄ is 21% under measured ones, and DD-PBE0's and HISS's are 8 to 9% over.", "cell": {"atoms": "In24 Ga24 Zn24 O96", "side_Å": 13.49, "film's_density_g/cm³": 5.24}, "site": "cell 6, site 94, an O that was chosen at random, apart from its cell's others", "cell's_gap_eV": {"r²SCAN": 1.4, "HSE06": 2.55, "DD-PBE0": 3.81, "HISS": 3.44, "HSE06, relaxed": 2.63}, "calculated_static_permittivity_in_the_correction": 10.0, "charges": [{"charge": "0", "starting_structures": "51", "it_is": "a peroxide ion", "bonds": ["O–O at 1.478 Å"], "its_anions": [{"atom": "O", "its_metals_(and_how_many_O_each_has)": "In at 2.18 Å (5 O), In at 2.21 Å (5 O)", "Bader_charge_e": -0.71}, {"atom": "O", "its_metals_(and_how_many_O_each_has)": "Ga at 1.96 Å (4 O), In at 2.22 Å (6 O)", "Bader_charge_e": -0.71}], "from_the_chosen_site_Å": 3.15, "film's_change": {"furthest_move": "O by 0.71 Å", "move_over_0.5_Å": "1 O", "bonds_broken": "1 Ga–O"}, "atoms_within_3.5_Å_xyz": "O -0.22 -0.50 -0.50; O 0.22 0.50 0.50; Ga 1.97 -0.16 1.05; In 0.95 1.98 -0.99; In -2.30 -1.10 -0.20; In 0.69 -2.52 -0.47; O 2.75 0.48 -0.49; O 2.00 -1.98 1.06; O -2.86 0.91 -0.34; O -0.31 -1.34 2.85; O -1.32 -2.90 -0.17; O 0.50 1.32 -2.89; O 1.44 2.99 0.84; O 2.04 0.59 2.70", "its_own_atoms'_wavenumbers_cm⁻¹": [914, 468, 401, 372, 307, 191], "formation_energy_eV": {"r²SCAN": 0.61, "HSE06": 0.68, "DD-PBE0": 0.64, "HISS": 0.53, "HSE06, relaxed": 0.66}, "to_add_for_a_free_energy_eV": {"against": "0.2 bar of O₂"}}, {"charge": "−1", "starting_structures": "9, of which 7 spread the hole over many atoms", "its_anions": [{"atom": "O", "its_metals_(and_how_many_O_each_has)": "Ga at 1.86 Å (4 O), Zn at 2.12 Å (5 O), Ga at 2.15 Å (5 O)", "Bader_charge_e": -1.04, "spin": 0.45}], "atoms_with_at_least_0.1_of_the_hole's_spin": [{"atom": "O", "its_metals_(and_how_many_O_each_has)": "Ga at 1.86 Å (4 O), Zn at 2.12 Å (5 O), Ga at 2.15 Å (5 O)", "Bader_charge_e": -1.04, "spin": 0.45, "is_the_defect's_own_atom": true}, {"atom": "O", "its_metals_(and_how_many_O_each_has)": "Ga at 1.91 Å (4 O), In at 2.13 Å (6 O), In at 2.27 Å (6 O)", "Bader_charge_e": -1.15, "spin": 0.28, "from_the_first_Å": 2.44, "is_the_defect's_own_atom": false}, {"atom": "O", "its_metals_(and_how_many_O_each_has)": "Ga at 1.93 Å (5 O), Zn at 1.98 Å (5 O), Zn at 2.05 Å (5 O), In at 2.24 Å (5 O)", "Bader_charge_e": -1.24, "spin": 0.11, "from_the_first_Å": 2.49, "is_the_defect's_own_atom": false}], "from_the_chosen_site_Å": 4.88, "film's_change": {"furthest_move": "Ga by 0.97 Å", "move_over_0.5_Å": "1 Ga and 1 O", "bonds_broken": "1 Ga–O and 1 Zn–O"}, "atoms_within_3.5_Å_xyz": "O 0.00 0.00 0.00; Ga -1.66 -0.26 -0.79; Zn -0.34 1.16 1.74; Ga 1.08 -1.58 0.98; O 1.42 0.86 -1.79; Ga 2.24 1.02 -0.08; O 0.21 -0.62 2.40; O 1.36 2.21 1.01; O 2.62 -0.57 0.79; O 0.62 -2.72 -0.39; O -2.74 0.52 0.51; O -1.60 0.52 -2.49; O -2.19 -2.01 -0.98; O -1.22 2.85 1.08", "formation_energy_eV": {"r²SCAN": -0.5, "HSE06": -0.16, "DD-PBE0": -0.62, "HISS": -0.44, "HSE06, relaxed": -0.26}, "of_which_the_images'_correction_in_r²SCAN_eV": 0.1, "the_hole_as_it_relaxed_in_HSE06_directly,_with_that_method's_lengths_and_spins": {"its_anions": [{"atom": "O", "its_metals_(and_how_many_O_each_has)": "Ga at 1.86 Å (4 O), Zn at 2.17 Å (5 O), Ga at 2.23 Å (5 O)", "spin": 0.58}], "atoms_with_at_least_0.1_of_the_hole's_spin": [{"atom": "O", "its_metals_(and_how_many_O_each_has)": "Ga at 1.86 Å (4 O), Zn at 2.17 Å (5 O), Ga at 2.23 Å (5 O)", "spin": 0.58, "is_the_defect's_own_atom": true}, {"atom": "O", "its_metals_(and_how_many_O_each_has)": "Ga at 1.90 Å (4 O), In at 2.12 Å (6 O), In at 2.29 Å (6 O)", "spin": 0.31, "from_the_first_Å": 2.3, "is_the_defect's_own_atom": false}], "from_the_chosen_site_Å": 4.86, "from_the_other_charges'_forms_Å": {"0": 4.8, "−2": 0.2}, "film's_change": {"furthest_move": "Ga by 0.92 Å", "move_over_0.5_Å": "1 Ga and 1 O", "bonds_broken": "1 Ga–O and 1 Zn–O"}, "formation_energy_eV": {"HSE06, relaxed": -0.26}}}, {"charge": "−2", "starting_structures": "39", "it_is": "an oxide ion", "its_anions": [{"atom": "O", "its_metals_(and_how_many_O_each_has)": "Ga at 1.80 Å (4 O), Ga at 2.00 Å (5 O), Zn at 2.03 Å (5 O)", "Bader_charge_e": -1.33}], "from_the_chosen_site_Å": 4.8, "film's_change": {"furthest_move": "Ga by 1.01 Å", "move_over_0.5_Å": "1 Ga and 1 O", "bonds_broken": "1 Ga–O and 1 Zn–O", "bonds_made": "1 Zn–O"}, "atoms_within_3.5_Å_xyz": "O 0.00 0.00 0.00; Ga -1.56 -0.21 -0.87; Ga 1.04 -1.46 0.88; Zn -0.25 1.18 1.63; Ga 2.26 1.04 -0.22; O 0.36 -0.54 2.44; O 2.64 -0.53 0.68; O 0.68 -2.68 -0.48; O 1.65 1.07 -2.00; O 1.43 2.26 0.89; O -2.77 0.58 0.35; O -1.54 0.59 -2.57; O -2.13 -1.96 -1.09; O -1.16 2.89 0.98", "its_own_atoms'_wavenumbers_cm⁻¹": [675, 409, 344], "formation_energy_eV": {"r²SCAN": -1.83, "HSE06": -1.99, "DD-PBE0": -3.07, "HISS": -2.88, "HSE06, relaxed": -2.1}, "of_which_the_images'_correction_in_r²SCAN_eV": 0.46, "to_add_for_a_free_energy_eV": {"against": "0.2 bar of O₂", "100 °C": 0.4}}], "between_the_charges'_forms_in_r²SCAN_Å": {"0 and −1": 4.8, "0 and −2": 4.8, "−1 and −2": 0.1}, "levels_from_the_conduction_edge_eV": {"(0/−2)": {"r²SCAN": -1.22, "HSE06": -1.34, "DD-PBE0": -1.86, "HISS": -1.71, "HSE06, relaxed": -1.38}, "(0/−1)": {"r²SCAN": -1.11, "HSE06": -0.84, "DD-PBE0": -1.26, "HISS": -0.98, "HSE06, relaxed": -0.92}, "(−1/−2)": {"r²SCAN": -1.33, "HSE06": -1.84, "DD-PBE0": -2.45, "HISS": -2.44, "HSE06, relaxed": -1.84}}, "those_levels_over_the_valence_edge_eV": {"(0/−2)": {"r²SCAN": 0.18, "HSE06": 1.21, "DD-PBE0": 1.95, "HISS": 1.74, "HSE06, relaxed": 1.25}, "(0/−1)": {"r²SCAN": 0.29, "HSE06": 1.71, "DD-PBE0": 2.55, "HISS": 2.47, "HSE06, relaxed": 1.71}, "(−1/−2)": {"r²SCAN": 0.08, "HSE06": 0.71, "DD-PBE0": 1.36, "HISS": 1.01, "HSE06, relaxed": 0.79}}, "correlation_energy_U,_the_second_electron's_level_less_the_first's_eV": {"r²SCAN": -0.21, "HSE06": -1.0, "DD-PBE0": -1.19, "HISS": -1.46, "HSE06, relaxed": -0.92}, "stablest_of_these_charges_at_the_conduction_edge,_before_any_hop": {"r²SCAN": "−2", "HSE06": "−2", "DD-PBE0": "−2", "HISS": "−2", "HSE06, relaxed": "−2"}, "those_methods_agree_on_it": true, "repeats": [{"method": "Exact exchange with RPA correlation in our DFT code, on r²SCAN's orbitals, with a screening cutoff of 200 eV and at the same k-point and structures. The program warns of so coarse a mesh, but in one InGaZnO₄ cell a 2×2×2 one moved a level and two barriers of vacancies or H by under 0.01 eV (about 1% of a barrier). The gap and the edge are G₀W₀'s, on r²SCAN, with a 2×2×2 mesh and a screening cutoff of 100 eV, and the images' correction is r²SCAN's.", "cell's_gap_eV": 3.16, "level_(0/−2)_from_the_conduction_edge_eV": -1.86}], "notes": ["At charge −1, r²SCAN's search also reached a form that is 0.12 eV lower, but isn't counted, as it spreads its hole over many atoms."], "note_on_the_runs": "A run of rough relaxations has up to four, with the time of all and the steps of the longest.", "run_times": ["rough r²SCAN relaxations of a search, in our DFT code, 37 runs (168 to 169 atoms): 207 to 3,615 s each on 4 vCPUs (AMD EPYC, Intel Xeon).", "relaxations with a learned potential, and not DFT, 2 runs (169 atoms): 7 to 8 s each on one shared H100.", "r²SCAN relaxation and single point, in our DFT code, 5 runs (168 to 169 atoms): 186 to 1,354 s each on 8 vCPUs (AMD EPYC, Intel Xeon).", "single points in HSE06, DD-PBE0, HISS, with the search for lower states, in our DFT code, 4 runs (169 atoms): 59 to 125 s each on one H100.", "HSE06 relaxation and single point, in our DFT code, 5 runs (169 atoms): 29 to 90 s each on one H100.", "r²SCAN force constants by finite differences, in our DFT code, 3 runs (168 to 169 atoms): 327 to 563 s each on 8 vCPUs (AMD EPYC, Intel Xeon).", "the molecule O₂ in each method, in our DFT code (2 atoms): 46 s on one H200.", "single point with r²SCAN, then GW, in our DFT code (168 atoms): 46 s on one H200.", "single point with r²SCAN, then the RPA, in our DFT code, 2 runs (169 atoms): 354 s each on one H100.", "rough r²SCAN relaxations of a search, in our DFT code (168 atoms): 49 s on 8 vCPUs (AMD EPYC).", "single points in HSE06, DD-PBE0, HISS, with the search for lower states, in our DFT code (168 atoms): 39 s on one H200.", "HSE06 relaxation and single point, in our DFT code (168 atoms): 30 s on one H200.", "single points in r²SCAN, HSE06, DD-PBE0, HISS, with the search for lower states, in our DFT code (168 atoms): 127 s on one H200.", "single points in HSE06, with the search for lower states, in our DFT code (168 atoms): 37 s on one H200."]}